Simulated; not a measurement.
{"material": "amorphous Fe₇₀B₂₅Nb₅", "nominal_atomic_percent": {"B": 25.0, "Fe": 70.0, "Nb": 5.0}, "how_its_cells_were_made": "The learned potential PET-OMat-S 1.0 cooled 4 melts of about 100 atoms (starting temperature 2400 to 2600 K) at 67 to 73 K/ps, with its pressure corrected to DFT's, to 45% of their starting temperature, and then to 300 K in a few ps. VASP, in r²SCAN at one k-point, with collinear spin from a ferromagnetic start, then relaxed each glass's atoms and volume at 0 K. So fast a quench leaves more disorder than a real glass has, and the composition may really crystallise or unmix.", "cell": "Number 4 of 4. One cell's values scatter about the glass's.", "atoms_in_the_cell": {"B": 25, "Fe": 70, "Nb": 5}, "structure": {"method": "A learned potential's quench, relaxed in r²SCAN by VASP.", "cubic_cell_side_angstrom": 10.15, "positions_angstrom": {"B": [[3.33, 8.21, 2.07], [5.5, 0.24, 7.81], [8.88, 7.26, 5.54], [4.16, 5.04, 3.65], [9.38, 2.23, 8.35], [6.8, 0.45, 9.14], [4.91, 8.25, 4.81], [3.44, 0.65, 5.31], [6.13, 6.85, 7.42], [6.73, 2.47, 1.43], [9.62, 5.51, 8.85], [8.32, 0.13, 3.04], [0.54, 6.42, 7.82], [0.71, 2.01, 4.65], [2.34, 5.16, 3.62], [9.35, 5.61, 0.57], [3.77, 9.7, 1.22], [9.71, 0.83, 7.28], [0.45, 2.62, 1.72], [3.5, 5.12, 7.42], [7.34, 10.04, 5.36], [7.31, 4.36, 3.66], [4.53, 6.32, 8.05], [2.23, 1.01, 4.08], [3.87, 2.86, 0.08]], "Fe": [[5.46, 8.35, 1.68], [5.93, 6.51, 3.74], [5.15, 9.53, 9.71], [5.64, 3.97, 2.57], [4.87, 2.18, 6.29], [2.54, 1.19, 1.94], [9.93, 7.15, 1.87], [1.84, 2.99, 3.28], [3.42, 7.11, 3.88], [4.09, 2.26, 3.85], [2.31, 2.28, 5.95], [7.24, 5.76, 5.75], [1.65, 8.95, 3.44], [5.34, 10.07, 5.76], [1.57, 8.97, 0.92], [7.54, 8.22, 0.15], [0.6, 7.93, 6.39], [4.58, 8.38, 7.59], [7.66, 5.27, 9.59], [8.84, 0.3, 9.19], [5.67, 4.04, 0.24], [3.37, 3.99, 1.8], [0.6, 1.02, 0.27], [0.77, 6.71, 4.08], [1.04, 0.16, 5.79], [3.56, 5.12, 9.65], [9.64, 5.49, 6.27], [6.96, 8.87, 7.92], [1.65, 9.35, 8.27], [3.46, 7.84, 10.07], [3.45, 0.52, 7.41], [7.82, 8.07, 2.63], [8.74, 1.71, 1.54], [9.37, 3.09, 3.54], [5.3, 1.89, 9.02], [6.34, 9.41, 3.63], [2.52, 7.02, 8.03], [3.44, 3.02, 8.19], [2.16, 6.55, 1.87], [1.29, 1.63, 8.15], [3.07, 0.8, 9.78], [4.85, 1.55, 1.51], [2.98, 8.65, 5.78], [9.0, 1.06, 4.94], [0.35, 0.79, 3.02], [8.28, 6.85, 7.68], [7.56, 2.49, 9.59], [0.8, 4.28, 4.86], [7.96, 3.56, 5.49], [8.9, 9.26, 6.65], [8.52, 4.04, 7.76], [9.75, 3.63, 9.99], [8.75, 5.81, 3.79], [1.23, 5.85, 9.99], [9.42, 8.79, 4.2], [9.97, 2.68, 6.36], [5.74, 6.83, 9.59], [3.99, 9.76, 3.47], [1.87, 3.17, 0.15], [6.96, 0.24, 1.25], [8.1, 4.02, 1.69], [4.62, 6.41, 5.92], [0.53, 4.77, 2.13], [4.52, 6.15, 1.67], [5.65, 4.1, 4.94], [9.38, 9.46, 1.45], [7.0, 6.09, 1.57], [2.04, 6.11, 5.94], [3.39, 4.26, 5.53], [6.81, 8.0, 5.66]], "Nb": [[6.76, 1.8, 3.78], [7.4, 1.54, 7.04], [9.92, 8.03, 9.31], [5.82, 4.38, 7.67], [1.31, 4.26, 7.77]]}}, "density": {"method": "The volume that VASP's r²SCAN gave after the learned potential's quench.", "known_error": "Against 31 measured amorphous metals it was 3% high on average, and its root-mean-square error in a change was 9%.", "g_per_cm3": 7.37}}